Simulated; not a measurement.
{"formula": "Zr4VFe5", "space_group": "P4/mmm", "property": "optical response and colour of a metal", "method": {"name": "r²SCAN", "program": "dft", "known_error": "In our tests on 21 metals, its reflectance near 633 nm missed the measured one by 4 percentage points in the median, but by 19 to 28 in copper, TiN and AuAl₂, and in an earlier test by 38 in VN."}, "notes": ["The spectrum is that of independent particles, without local fields or spin–orbit coupling. The free electrons' damping isn't calculated, but taken as 0.1 eV. The transitions between bands are smeared by 0.1 eV, and their lifetimes, which would smooth peaks and dips, are left out.", "A reflectance is a flat surface's at normal incidence, and the colour is that of its mirror reflection in daylight. They and ε are means over polarisations. The film is free-standing and has that mean ε, and the sunlight is AM1.5G. The sphere is far smaller than the wavelength, and a value for a range is a mean over photon energy.", "These are the figures of the magnetic order that is given, and can change much with that order. The plasma energy and colour can be far off if the moments are false.", "The lowest plasmon is taken as the first energy at which ε₁ rises through zero with an ε₂ under 2, or under 5 if that zero is sharp. The strongest peak of energy loss can lie far higher. Over 8 eV ε₁ often grazes zero, so the plasmon can be many eV wide, and another zero could have counted. Its energy hasn't been tested against measurement.", "The remaining notes are on the crystal's structure and ground state.", "r²SCAN puts the magnetic metals Cr, Fe and Co too low in energy beside many of their compounds, so one that has been made can seem unstable, most of all where that element is among its competing phases.", "r²SCAN can give a metal moments that are too large, or that the real one lacks, and can choose the wrong order."], "caution": "The crystal's structure or ground state is in some doubt; see the notes after the results.", "structure": {"cell": {"a": 3.157, "c": 15.882}, "sites": [["Zr", "2g", 0, 0, 0.1974], ["Zr", "2g", 0, 0, 0.4], ["V", "1a", 0, 0, 0], ["Fe", "1d", 0.5, 0.5, 0.5], ["Fe", "2h", 0.5, 0.5, 0.0866], ["Fe", "2h", 0.5, 0.5, 0.2982]], "relaxed_in": "r²SCAN", "starting_structure": "a guess, made by putting other elements into a known structure and scaling its cell"}, "values": {"unscreened_plasma_energy_of_free_electrons_eV": 3.75, "least_unscreened_plasma_energy_over_polarisations_eV": 2.14, "polarisation_of_plasmon_and_onset": "across c", "lowest_plasmon_eV": 17.12, "interband_onset_eV": null, "reflectance_percent": {"450 nm": 50, "550 nm": 54, "633 nm": 55, "650 nm": 55}, "permittivity_at_633_nm": {"ε1": 0.97, "ε2": 23}, "interband_ε2": {"0.5 eV": 70, "0.75 eV": 56, "1 eV": 44, "1.25 eV": 35, "1.5 eV": 27, "2 eV": 22, "3 eV": 18, "5 eV": 12}, "colour_CIELAB": {"L*": 78, "a*": 1, "b*": 3, "C*": 4}, "sunlight_absorbed_by_an_opaque_piece_percent": 41, "daylight_through_a_10_nm_film_percent": 22, "width_of_hyperbolic_range_eV": 0.0, "absorption_of_a_small_sphere_in_water_um2_per_um3": {"400 to 700 nm": 13, "700 to 1350 nm": 4.7}, "mean_interband_ε2_from_800_to_2500_nm": 45}, "ground_state": {"method": "r²SCAN", "program": "dft", "energy_above_hull_meV_per_atom": 140, "magnetic_order": "ferrimagnetic", "kind_of_order_is_decided_in_this_method": false}, "notes_on_the_results": {"notes": ["The free electrons' plasma energy is 3.75 eV (4.3 across c and 2.1 along c). The plasmon is given for light polarised across c, where the crystal conducts best. That polarisation's ε₁ first rises through zero at 0.99 eV, but with an ε₂ of 39 that is too damped to count as a plasmon. The lowest zero that is sharp, or has little loss, is the plasmon at 17.12 eV.", "For light polarised across c, the ε₂ of the transitions between bands is already over 1 at 0.3 eV, the lowest energy that is looked at, so no onset is given. A clear window, in which it stays under 1 just above the plasmon, is looked for only where the plasmon lies under 5 eV.", "The absorption of a small sphere of it in water has no strong, clear peak between 0.5 and 5 eV, but rises to 45 μm² per μm³ by 5 eV. The sphere's plasmon needs ε₁ near −3.5 and a small ε₂.", "From 0.3 eV, the lowest energy that is looked at, to 0.77 eV, ε₁ is negative for one polarisation and positive for another, and that is the widest of several such stretches. But to count as hyperbolic it has to be larger in size than ε₂ in both, and no such range is 0.05 eV wide. Within that stretch it comes nearest at 0.32 eV, where ε is −141 + 128i across c and 71 + 107i along c.", "The remaining notes are on the crystal's structure and ground state.", "The magnetic order is undecided, since the lowest states are too close to rank with confidence."]}, "run_times": {"this_property": ["r²SCAN single point with independent-particle optics (10 atoms, 576 k-points, 288-point k-mesh for the optics, 173 bands, k·p interpolation between the k-points, spin-polarised): 89 s on 16 vCPUs (AMD EPYC)."]}}